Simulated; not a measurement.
{"formula": "YCu5", "space_group": "P6/mmm", "property": "plasma frequency and Fermi velocity", "method": {"name": "r²SCAN", "program": "The DFT code and BoltzTraP2 26.3.1", "known_error": "In our tests on 28 metals, its plasma frequencies missed the measured ones by 13% in the median and were mostly too high, most of all in the magnets Fe and FeSn, at 1.7 and 2.6 times the measured."}, "notes": ["BoltzTraP2 interpolated the bands from 480 irreducible k-points. The sums over the Fermi surface are at 300 K, without spin–orbit coupling. The plasma frequency is Drude's, unscreened. All electrons are taken to have one mean free path λ, which isn't calculated. Correlations that make electrons heavier are left out."], "caution": "The crystal's structure or ground state is in some doubt; see the notes after the results.", "values": {"plasma_frequency_eV": 5.91, "rms_fermi_velocity_1e5_m_per_s": 6.76, "resistivity_times_mean_free_path_1e-16_ohm_m2": 10.1, "lowest_plasma_frequency_eV": 4.95, "highest_plasma_frequency_eV": 7.48, "resistivity_times_mean_free_path_along_best_axis_1e-16_ohm_m2": 6.67, "resistivity_times_mean_free_path_along_worst_axis_1e-16_ohm_m2": 13.5}, "structure": {"cell": {"a": 4.999, "c": 4.032}, "sites": [["Y", "1a", 0, 0, 0], ["Cu", "2c", "1/3", "2/3", 0], ["Cu", "3g", 0.5, 0, 0.5]], "relaxed_in": "r²SCAN", "starting_structure": "a measured one from the Crystallography Open Database"}, "ground_state": {"method": "r²SCAN", "program": "dft", "energy_above_hull_meV_per_atom": 0, "magnetic_order": "none"}, "notes_on_the_results": {"notes": ["The plasma frequency is 4.95 eV in the ab plane and 7.48 along c, with a root mean square of 5.91.", "The resistivity times λ is 13.5 × 10⁻¹⁶ Ω m² in the ab plane and 6.67 along c, with a harmonic mean of 10.1.", "The remaining notes are on the crystal's structure and ground state.", "Learned potentials relaxed some other structures of this formula and put them higher, and DFT didn't calculate them, so one may still be lower."]}, "run_times": {"this_property": ["r²SCAN single point with band energies, 4 runs (6 atoms, 640 k-points): from 7 s (bands at 98 k-points) to 26 s (bands at 320 k-points) on 4 vCPUs, summing to 65 s.", "r²SCAN single point with band energies (6 atoms, 640 k-points, bands at 480 k-points): 11 s on 16 vCPUs (Intel Xeon).", "BoltzTraP2, band interpolation and Boltzmann transport, 3 runs (6 atoms, 6 bands): from 10 s (480 irreducible k-points) to 11 s (189 irreducible k-points) on 4 vCPUs (AMD EPYC), summing to 32 s.", "Together these used 9.4 vCPU-minutes."]}}